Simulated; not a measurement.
{"material": "Sb on AlGaSb₂(110)", "family": "semiconductors under one contact", "design": {"semiconductor": "AlGaSb2", "face": "(110)", "contact": "Sb"}, "name": "Sb on AlGaSb₂(110)", "semiconductor": "AlGaSb2", "semiconductor_face": "(110)", "contact": "Sb", "contact_structure": "arsenic type", "contact_space_group": "R-3m", "spin": "none, so any magnetic order is left out", "terminating_element": null, "segregated_element": null, "method": "Periodic cells of alternating semiconductor and contact, each with two interfaces and its own orientation of the contact, which takes the strain. The learned potential PET-MAD chose each cell's endings and arrangement. Our DFT code then relaxed all but the semiconductor's middle in r²SCAN (PAW, 480 eV). A barrier joins r²SCAN's Fermi level to the bulk's HSE06 band edges through the electrostatic potential in that middle, with spin–orbit coupling in the valence edge. It and the interface energy are means of the cell's two interfaces. The interface energy is against the bulk semiconductor and the strained contact, whose strain energy is the learned potential's, at the chemical potentials given, which are in the middle of any range that is left free, and against the pure element for any added atoms. That with no reservoir has each cell at the potentials that favour it least, of those that the two crystals allow with the difference between the two mixed elements held as given. A relaxation has settled once its forces are under 0.12 eV/Å and the next step promises under 0.03 eV, or once they are under 0.35 eV/Å and two steps have gained under 0.03 eV.", "check_against_measurements": {"summary": "The calculated electron barriers were compared with 84 published values, for cleanly laid metals and a few silicides on 16 semiconductors, and their difference between two semiconductors under one contact was 0.42 eV off (root mean square), or 0.38 eV without two partly finished cases. Diamond, SiC, GaN and ZnO were then set aside, as their barriers had been 0.6 to 1.2 eV off in separate checks of changing the contact, and on the other eleven it was 0.30 eV off, against 0.58 eV for predicting none, with barriers that were 0.16 eV too low on average, and nearly 0.4 eV on ZnS, ZnTe and CdTe. The difference between two contacts on one III–V crystal was worse than predicting none, and so was that between two nitrides or other such compounds on Si or Ge. On Ge, counting a later comparison, six of the seven contacts that were calculated under 0.35 eV measure 0.49 to 0.60. The ordered alloys, InAs, GaSb, AlSb, AlP, BP, BAs, BeTe, CdSe, the polar faces of CdS, compound contacts on any of these but Si and Ge, hole barriers, interface energies and the effect of changing the face are unchecked.", "properties": {"electron barrier": {"bar": "missed, with an error in a change of 0.42 eV, against a bar of 0.40 and 1.50 for predicting no change, once two partly finished cases are counted", "least_change_taken_as_resolved": "0.45 eV"}}, "failed": {"a barrier's change between two contacts on one III–V crystal": "an error in a change of 0.22 eV, against a bar of 0.40 and 0.17 for predicting no change", "a barrier's change between two nitrides or other such compounds on Si or Ge": "an error in a change of 0.36 eV, against a bar of 0.40 and 0.26 for predicting no change"}}, "notes": ["every interface is clean and at 0 K; the search lets the outer 3 to 4 Å of each crystal mix, which for a reactive metal can take up most or all of the contact, as that may be only 11 Å thick", "the search is short and can miss the lowest arrangement, and the barriers have no image lowering or band bending", "the k-mesh is shifted to leave out the zone's centre, so states at a band's very edge aren't sampled; a negative barrier means that the Fermi level lies in the band, and its size is rough", "VASP supplied the band edges' small steps from the k-mesh to the true extrema, and the spin–orbit shift", "the two mixed elements' chemical potentials differ as the energies of formation of AlSb and GaSb do, or as nearly as the contact allows", "AlGaSb₂ is an ordered crystal, which stands for the alloy with equal parts", "a parent compound's calculated gap is 0.2 to 0.4 eV too narrow, so this crystal's is probably narrower than the real alloy's"], "electron_barrier_eV": 0.48, "hole_barrier_eV": 0.37, "hse06_band_gap_eV": 0.85, "interface_energy_J_per_m2": 0.5, "interface_energy_with_no_reservoir_J_per_m2": 0.5, "values_are": "means over the cells", "cells_without_a_result": 0, "barrier_standard_error_eV": 0.11, "barrier_standard_error_is": "from these cells' scatter", "chemical_potentials_against_the_elements_eV": {"Al": -0.53, "Ga": -0.46, "Sb": 0.0}, "cells": [{"contact_face": "(01-12)", "contact_strains_percent": [4.6, -3.9], "area_angstrom2": 80.4, "formula": "Al18Ga21Sb79", "electron_barrier_eV": 0.37, "hole_barrier_eV": 0.48, "interface_energy_J_per_m2": 0.43, "k_mesh": [4, 2, 1], "largest_force_eV_per_angstrom": 0.104, "relaxation_settled": true, "thickest_mixed_layer_angstrom": 0.0, "contact_atoms": 40, "contact_atoms_over_3.6_angstrom_from_the_semiconductors": 26, "structure_from_the_learned_potential": {"lattice_angstrom": [[0.0, 6.152, 0.0], [-13.075, 0.0, 0.0], [0.422, 2.03, 44.516]], "species": ["Sb", "Sb", "Sb", "Sb", "Sb", "Sb", "Sb", "Sb", "Sb", "Sb", "Sb", "Ga", "Ga", "Ga", "Al", "Al", "Al", "Sb", "Sb", "Sb", "Sb", "Sb", "Sb", "Ga", "Ga", "Ga", "Sb", "Al", "Sb", "Al", "Sb", "Al", "Ga", "Sb", "Ga", "Sb", "Ga", "Sb", "Sb", "Al", "Sb", "Al", "Sb", "Al", "Ga", "Sb", "Ga", "Sb", "Ga", "Sb", "Sb", "Al", "Sb", "Al", "Sb", "Al", "Ga", "Sb", "Ga", "Sb", "Ga", "Sb", "Sb", "Sb", "Sb", "Al", "Al", "Al", "Ga", "Ga", "Ga", "Sb", "Sb", "Sb", "Sb", "Sb", "Sb", "Al", "Al", "Al", "Ga", "Ga", "Ga", "Sb", "Sb", "Sb", "Sb", "Sb", "Sb", "Sb", "Sb", "Sb", "Sb", "Sb", "Sb", "Sb", "Sb", "Sb", "Sb", "Sb", "Sb", "Sb", "Sb", "Sb", "Sb", "Sb", "Sb", "Sb", "Sb", "Sb", "Sb", "Sb", "Sb", "Sb", "Sb", "Sb", "Sb", "Sb"], "cartesian_positions_angstrom": [[-9.449, 5.438, -14.624], [-12.901, 2.514, -14.986], [-3.301, 5.231, -14.436], [-6.335, 2.21, -14.655], [-6.621, 5.478, -15.112], [-3.408, 2.358, -14.779], [-9.966, 2.552, -15.01], [-0.38, 5.38, -14.482], [-2.173, 1.728, -11.908], [-10.921, 1.711, -12.005], [-6.475, 1.258, -11.955], [-0.015, 0.152, -11.961], [-8.909, -0.005, -12.031], [-4.076, -0.075, -11.911], [-2.147, 3.126, -9.701], [-10.93, 3.098, -9.778], [-6.539, 3.036, -9.908], [-8.722, 4.58, -9.873], [-4.361, 4.564, -9.768], [0.004, 4.681, -9.818], [-6.55, 1.56, -7.663], [-10.876, 1.537, -7.618], [-2.171, 1.516, -7.592], [0.021, 6.161, -7.621], [-4.382, 6.164, -7.628], [-8.703, 6.126, -7.669], [-8.716, 4.62, -5.448], [-10.896, 3.076, -5.448], [-4.358, 4.62, -5.448], [-6.537, 3.076, -5.448], [0.0, 4.62, -5.448], [-2.179, 3.076, -5.448], [-8.716, 0.0, -3.269], [-10.896, 1.532, -3.269], [-4.358, 0.0, -3.269], [-6.537, 1.532, -3.269], [0.0, 0.0, -3.269], [-2.179, 1.532, -3.269], [-8.716, 4.62, -1.09], [-10.896, 3.076, -1.09], [-4.358, 4.62, -1.09], [-6.537, 3.076, -1.09], [0.0, 4.62, -1.09], [-2.179, 3.076, -1.09], [-8.716, 0.0, 1.09], [-10.896, 1.532, 1.09], [-4.358, 0.0, 1.09], [-6.537, 1.532, 1.09], [0.0, 0.0, 1.09], [-2.179, 1.532, 1.09], [-8.716, 4.62, 3.269], [-10.896, 3.076, 3.269], [-4.358, 4.62, 3.269], [-6.537, 3.076, 3.269], [0.0, 4.62, 3.269], [-2.179, 3.076, 3.269], [-8.716, 0.0, 5.448], [-10.896, 1.532, 5.448], [-4.358, 0.0, 5.448], [-6.537, 1.532, 5.448], [0.0, 0.0, 5.448], [-2.179, 1.532, 5.448], [-8.707, 4.612, 7.626], [-4.368, 4.623, 7.642], [-0.015, 4.606, 7.618], [-6.533, 3.065, 7.64], [-10.897, 3.087, 7.605], [-2.201, 3.071, 7.623], [-8.701, 6.158, 9.804], [-4.373, 6.126, 9.86], [-13.103, 6.155, 9.788], [-6.53, 1.548, 9.853], [-10.906, 1.514, 9.748], [-2.2, 1.54, 9.805], [-13.082, 4.668, 11.982], [-8.722, 4.569, 11.951], [-4.376, 4.566, 12.046], [-6.557, 3.024, 12.097], [-2.16, 3.097, 11.977], [-10.929, 3.124, 11.856], [-9.004, -0.075, 14.101], [-4.191, -0.024, 14.196], [0.029, 0.145, 14.11], [-6.61, 1.268, 14.171], [-2.156, 1.659, 14.179], [-10.903, 1.732, 14.069], [-12.759, 5.222, 16.583], [-3.089, 1.874, 17.287], [-9.718, 2.253, 16.971], [-6.454, 5.122, 17.198], [-6.798, 2.169, 16.894], [-9.839, 5.216, 16.616], [-0.155, 1.918, 17.272], [-3.637, 5.171, 16.694], [-6.592, 5.04, 20.062], [-3.361, 1.816, 20.242], [-0.087, 4.846, 20.353], [-9.831, 2.13, 19.96], [-12.734, 1.951, 20.108], [-9.514, 5.034, 20.141], [-6.259, 1.798, 20.309], [-3.015, 4.729, 20.494], [-9.72, 5.01, 23.08], [-6.493, 1.804, 23.192], [-3.23, 4.74, 23.411], [-13.042, 1.625, 23.548], [-2.898, 1.512, 23.639], [-12.652, 4.876, 23.212], [-9.413, 1.77, 23.308], [-6.159, 4.7, 23.476], [-12.961, 4.568, 26.676], [-9.616, 1.771, 26.236], [-6.383, 4.68, 26.356], [-3.114, 1.51, 26.572], [-6.038, 1.435, 26.561], [-2.799, 4.419, 26.753], [-12.547, 1.664, 26.417], [-9.275, 4.668, 26.515]]}, "structure_relaxed_in_r2scan": {"lattice_angstrom": [[0.0, 6.152, 0.0], [-13.075, 0.0, 0.0], [0.26, 2.883, 44.45]], "species": ["Sb", "Sb", "Sb", "Sb", "Sb", "Sb", "Sb", "Sb", "Sb", "Sb", "Sb", "Ga", "Ga", "Ga", "Al", "Al", "Al", "Sb", "Sb", "Sb", "Sb", "Sb", "Sb", "Ga", "Ga", "Ga", "Sb", "Al", "Sb", "Al", "Sb", "Al", "Ga", "Sb", "Ga", "Sb", "Ga", "Sb", "Sb", "Al", "Sb", "Al", "Sb", "Al", "Ga", "Sb", "Ga", "Sb", "Ga", "Sb", "Sb", "Al", "Sb", "Al", "Sb", "Al", "Ga", "Sb", "Ga", "Sb", "Ga", "Sb", "Sb", "Sb", "Sb", "Al", "Al", "Al", "Ga", "Ga", "Ga", "Sb", "Sb", "Sb", "Sb", "Sb", "Sb", "Al", "Al", "Al", "Ga", "Ga", "Ga", "Sb", "Sb", "Sb", "Sb", "Sb", "Sb", "Sb", "Sb", "Sb", "Sb", "Sb", "Sb", "Sb", "Sb", "Sb", "Sb", "Sb", "Sb", "Sb", "Sb", "Sb", "Sb", "Sb", "Sb", "Sb", "Sb", "Sb", "Sb", "Sb", "Sb", "Sb", "Sb", "Sb", "Sb", "Sb"], "cartesian_positions_angstrom": [[-9.548, 5.244, -14.505], [-13.03, 2.244, -14.938], [-3.242, 5.269, -14.478], [-6.346, 2.135, -14.689], [-6.69, 5.203, -14.957], [-3.399, 2.214, -14.658], [-10.135, 2.198, -14.592], [-0.301, 5.346, -14.564], [-2.246, 1.679, -11.866], [-10.857, 1.527, -11.859], [-6.498, 1.254, -11.953], [-0.077, 0.107, -12.05], [-8.818, -0.166, -11.994], [-4.153, -0.118, -11.915], [-2.16, 3.16, -9.697], [-10.93, 3.164, -9.773], [-6.53, 2.991, -9.868], [-8.685, 4.554, -9.782], [-4.384, 4.563, -9.746], [-0.013, 4.718, -9.831], [-6.543, 1.528, -7.634], [-10.894, 1.54, -7.641], [-2.174, 1.517, -7.605], [0.012, 6.167, -7.614], [-4.377, 6.159, -7.616], [-8.708, 6.145, -7.637], [-8.716, 4.62, -5.448], [-10.896, 3.076, -5.448], [-4.358, 4.62, -5.448], [-6.537, 3.076, -5.448], [0.0, 4.62, -5.448], [-2.179, 3.076, -5.448], [-8.716, 0.0, -3.269], [-10.896, 1.532, -3.269], [-4.358, 0.0, -3.269], [-6.537, 1.532, -3.269], [0.0, 0.0, -3.269], [-2.179, 1.532, -3.269], [-8.716, 4.62, -1.09], [-10.896, 3.076, -1.09], [-4.358, 4.62, -1.09], [-6.537, 3.076, -1.09], [0.0, 4.62, -1.09], [-2.179, 3.076, -1.09], [-8.716, 0.0, 1.09], [-10.896, 1.532, 1.09], [-4.358, 0.0, 1.09], [-6.537, 1.532, 1.09], [0.0, 0.0, 1.09], [-2.179, 1.532, 1.09], [-8.716, 4.62, 3.269], [-10.896, 3.076, 3.269], [-4.358, 4.62, 3.269], [-6.537, 3.076, 3.269], [0.0, 4.62, 3.269], [-2.179, 3.076, 3.269], [-8.716, 0.0, 5.448], [-10.896, 1.532, 5.448], [-4.358, 0.0, 5.448], [-6.537, 1.532, 5.448], [0.0, 0.0, 5.448], [-2.179, 1.532, 5.448], [-8.708, 4.605, 7.612], [-4.347, 4.614, 7.625], [-0.0, 4.603, 7.622], [-6.524, 3.068, 7.634], [-10.89, 3.067, 7.62], [-2.179, 3.056, 7.638], [-8.689, 6.133, 9.784], [-4.353, 6.122, 9.819], [-13.073, 6.14, 9.79], [-6.521, 1.501, 9.809], [-10.89, 1.494, 9.775], [-2.166, 1.512, 9.828], [-13.045, 4.685, 12.006], [-8.673, 4.524, 11.908], [-4.375, 4.513, 11.952], [-6.53, 2.951, 12.045], [-2.127, 3.127, 11.965], [-10.899, 3.125, 11.874], [-8.895, -0.174, 14.084], [-4.232, -0.22, 14.166], [0.102, 0.056, 14.231], [-6.552, 1.202, 14.121], [-2.194, 1.475, 14.047], [-10.799, 1.627, 14.034], [-12.761, 5.269, 16.741], [-2.93, 2.127, 16.792], [-9.674, 2.162, 16.82], [-6.366, 5.115, 17.117], [-6.728, 2.071, 16.855], [-9.818, 5.21, 16.644], [-0.032, 2.138, 17.14], [-3.508, 5.172, 16.674], [-6.58, 5.054, 20.007], [-3.288, 1.975, 20.435], [-0.064, 5.126, 20.282], [-9.88, 2.072, 19.998], [-12.816, 2.082, 20.023], [-9.517, 5.121, 19.938], [-6.222, 1.95, 20.305], [-3.004, 5.065, 20.403], [-9.835, 5.073, 23.125], [-6.567, 1.976, 23.19], [-3.282, 5.05, 23.411], [-13.086, 1.988, 23.456], [-2.953, 1.976, 23.499], [-12.776, 5.07, 23.169], [-9.506, 1.994, 23.203], [-6.221, 5.038, 23.422], [-13.04, 5.109, 26.619], [-9.78, 2.008, 26.221], [-6.558, 4.999, 26.308], [-3.274, 1.976, 26.688], [-6.21, 1.908, 26.604], [-2.903, 5.076, 26.637], [-12.72, 2.026, 26.342], [-9.491, 5.052, 26.179]]}}, {"contact_face": "(01-12)", "contact_strains_percent": [-5.4, -5.5], "area_angstrom2": 107.2, "formula": "Al24Ga27Sb113", "electron_barrier_eV": 0.59, "hole_barrier_eV": 0.25, "interface_energy_J_per_m2": 0.57, "rough_electron_barriers_at_the_semiconductors_upper_and_lower_faces_from_the_field_in_its_middle_eV": [0.5, 0.68], "k_mesh": [4, 2, 1], "largest_force_eV_per_angstrom": 0.096, "relaxation_settled": true, "thickest_mixed_layer_angstrom": 0.0, "contact_atoms": 60, "contact_atoms_over_3.6_angstrom_from_the_semiconductors": 48, "structure_from_the_learned_potential": {"lattice_angstrom": [[8.716, 0.0, 0.0], [0.0, 12.304, 0.0], [2.522, -0.843, 45.047]], "species": ["Sb", "Sb", "Sb", "Sb", "Sb", "Sb", "Sb", "Sb", "Sb", "Sb", "Sb", "Sb", "Sb", "Sb", "Sb", "Sb", "Ga", "Ga", "Ga", "Ga", "Sb", "Sb", "Al", "Al", "Sb", "Sb", "Al", "Al", "Ga", "Ga", "Sb", "Sb", "Ga", "Ga", "Sb", "Sb", "Sb", "Al", "Sb", "Al", "Sb", "Al", "Sb", "Al", "Ga", "Sb", "Ga", "Sb", "Ga", "Sb", "Ga", "Sb", "Sb", "Al", "Sb", "Al", "Sb", "Al", "Sb", "Al", "Ga", "Sb", "Ga", "Sb", "Ga", "Sb", "Ga", "Sb", "Sb", "Al", "Sb", "Al", "Sb", "Al", "Sb", "Al", "Ga", "Sb", "Ga", "Sb", "Ga", "Sb", "Ga", "Sb", "Sb", "Sb", "Al", "Al", "Sb", "Sb", "Al", "Al", "Ga", "Ga", "Sb", "Sb", "Sb", "Ga", "Sb", "Ga", "Sb", "Sb", "Al", "Al", "Al", "Al", "Sb", "Sb", "Ga", "Ga", "Ga", "Sb", "Sb", "Sb", "Sb", "Sb", "Sb", "Sb", "Sb", "Sb", "Sb", "Sb", "Sb", "Sb", "Sb", "Sb", "Sb", "Sb", "Sb", "Sb", "Sb", "Sb", "Sb", "Sb", "Sb", "Sb", "Sb", "Sb", "Sb", "Sb", "Sb", "Sb", "Sb", "Sb", "Sb", "Sb", "Sb", "Sb", "Sb", "Sb", "Sb", "Sb", "Sb", "Sb", "Sb", "Sb", "Sb", "Sb", "Sb", "Sb", "Sb", "Sb", "Sb", "Sb"], "cartesian_positions_angstrom": [[6.383, 10.586, -15.14], [2.025, 10.59, -15.156], [2.004, 6.417, -15.438], [6.361, 6.419, -15.435], [4.358, 8.435, -15.308], [0.002, 8.434, -15.322], [2.002, 2.555, -14.372], [6.36, 2.554, -14.38], [0.007, 0.194, -14.69], [4.367, 0.194, -14.691], [-0.003, 4.595, -14.208], [4.355, 4.594, -14.207], [6.571, 7.699, -12.192], [2.213, 7.7, -12.193], [6.525, 1.583, -11.699], [2.166, 1.583, -11.694], [8.702, 0.09, -11.963], [4.344, 0.09, -11.963], [4.395, 6.183, -11.92], [0.037, 6.183, -11.921], [8.713, 10.684, -9.909], [4.355, 10.685, -9.909], [6.536, 9.123, -9.952], [2.178, 9.124, -9.952], [4.364, 4.686, -9.728], [8.722, 4.686, -9.729], [6.541, 3.206, -9.623], [2.183, 3.207, -9.62], [4.363, 12.236, -7.693], [0.004, 12.236, -7.693], [6.537, 7.744, -7.646], [2.179, 7.744, -7.647], [8.715, 6.218, -7.581], [4.357, 6.218, -7.581], [6.544, 1.485, -7.604], [2.185, 1.485, -7.602], [8.716, 10.772, -5.448], [6.537, 9.228, -5.448], [8.716, 4.62, -5.448], [6.537, 3.076, -5.448], [4.358, 10.772, -5.448], [2.179, 9.228, -5.448], [4.358, 4.62, -5.448], [2.179, 3.076, -5.448], [8.716, 0.0, -3.269], [6.537, 7.684, -3.269], [8.716, 6.152, -3.269], [6.537, 1.532, -3.269], [4.358, 0.0, -3.269], [2.179, 7.684, -3.269], [4.358, 6.152, -3.269], [2.179, 1.532, -3.269], [8.716, 10.772, -1.09], [6.537, 9.228, -1.09], [8.716, 4.62, -1.09], [6.537, 3.076, -1.09], [4.358, 10.772, -1.09], [2.179, 9.228, -1.09], [4.358, 4.62, -1.09], [2.179, 3.076, -1.09], [8.716, 0.0, 1.09], [6.537, 7.684, 1.09], [8.716, 6.152, 1.09], [6.537, 1.532, 1.09], [4.358, 0.0, 1.09], [2.179, 7.684, 1.09], [4.358, 6.152, 1.09], [2.179, 1.532, 1.09], [8.716, 10.772, 3.269], [6.537, 9.228, 3.269], [8.716, 4.62, 3.269], [6.537, 3.076, 3.269], [4.358, 10.772, 3.269], [2.179, 9.228, 3.269], [4.358, 4.62, 3.269], [2.179, 3.076, 3.269], [8.716, 0.0, 5.448], [6.537, 7.684, 5.448], [8.716, 6.152, 5.448], [6.537, 1.532, 5.448], [4.358, 0.0, 5.448], [2.179, 7.684, 5.448], [4.358, 6.152, 5.448], [2.179, 1.532, 5.448], [4.356, 10.729, 7.595], [8.715, 10.73, 7.601], [6.53, 3.101, 7.605], [2.178, 3.1, 7.606], [8.714, 4.633, 7.647], [4.355, 4.635, 7.646], [2.18, 9.189, 7.646], [6.533, 9.19, 7.646], [8.708, 0.069, 9.677], [4.349, 12.297, 9.725], [6.514, 1.551, 9.772], [2.188, 1.552, 9.776], [2.188, 7.669, 9.857], [8.716, 6.135, 9.861], [6.529, 7.669, 9.856], [4.358, 6.106, 9.883], [8.704, 10.796, 11.813], [4.346, 10.758, 11.912], [6.562, 3.016, 11.996], [2.165, 3.018, 12.001], [2.148, 9.26, 12.006], [6.537, 9.258, 12.006], [0.003, 4.573, 12.031], [4.363, 4.538, 12.07], [4.379, 0.406, 13.641], [4.32, 6.196, 14.171], [8.674, 6.168, 14.17], [6.577, 1.675, 14.307], [0.027, 12.072, 14.355], [2.189, 1.681, 14.313], [2.132, 7.7, 14.162], [6.515, 7.704, 14.166], [4.291, 5.616, 16.849], [8.65, 5.602, 16.844], [4.319, 9.771, 17.484], [8.671, 9.779, 17.549], [4.298, 1.566, 17.764], [8.648, 1.559, 17.718], [6.695, 7.761, 17.166], [2.328, 7.766, 17.153], [2.297, 3.612, 17.298], [6.645, 3.606, 17.287], [2.33, 11.835, 17.59], [6.664, 11.838, 17.621], [0.162, 9.796, 20.526], [4.52, 9.8, 20.504], [0.192, 1.643, 20.622], [4.543, 1.649, 20.657], [0.167, 5.703, 20.524], [4.53, 5.703, 20.522], [2.158, 7.762, 20.449], [6.518, 7.764, 20.456], [2.16, 11.866, 20.504], [6.514, 11.872, 20.53], [2.166, 3.723, 20.207], [6.526, 3.719, 20.198], [2.402, 11.816, 23.876], [6.757, 11.818, 23.89], [2.399, 3.608, 23.66], [6.753, 3.605, 23.652], [2.404, 7.753, 23.452], [6.761, 7.752, 23.468], [4.378, 9.777, 23.652], [8.734, 9.774, 23.7], [4.378, 1.564, 24.084], [8.738, 1.563, 24.038], [4.38, 5.672, 23.434], [8.737, 5.671, 23.439], [4.634, 1.628, 27.062], [8.995, 1.626, 27.024], [4.619, 5.665, 26.724], [8.972, 5.665, 26.726], [4.619, 9.826, 26.955], [8.977, 9.823, 26.961], [6.615, 11.88, 26.834], [2.258, 11.877, 26.822], [6.618, 3.672, 26.543], [2.259, 3.676, 26.545], [6.602, 7.771, 26.831], [2.244, 7.769, 26.82]]}, "structure_relaxed_in_r2scan": {"lattice_angstrom": [[8.716, 0.0, 0.0], [0.0, 12.304, 0.0], [2.727, -0.771, 44.95]], "species": ["Sb", "Sb", "Sb", "Sb", "Sb", "Sb", "Sb", "Sb", "Sb", "Sb", "Sb", "Sb", "Sb", "Sb", "Sb", "Sb", "Ga", "Ga", "Ga", "Ga", "Sb", "Sb", "Al", "Al", "Sb", "Sb", "Al", "Al", "Ga", "Ga", "Sb", "Sb", "Ga", "Ga", "Sb", "Sb", "Sb", "Al", "Sb", "Al", "Sb", "Al", "Sb", "Al", "Ga", "Sb", "Ga", "Sb", "Ga", "Sb", "Ga", "Sb", "Sb", "Al", "Sb", "Al", "Sb", "Al", "Sb", "Al", "Ga", "Sb", "Ga", "Sb", "Ga", "Sb", "Ga", "Sb", "Sb", "Al", "Sb", "Al", "Sb", "Al", "Sb", "Al", "Ga", "Sb", "Ga", "Sb", "Ga", "Sb", "Ga", "Sb", "Sb", "Sb", "Al", "Al", "Sb", "Sb", "Al", "Al", "Ga", "Ga", "Sb", "Sb", "Sb", "Ga", "Sb", "Ga", "Sb", "Sb", "Al", "Al", "Al", "Al", "Sb", "Sb", "Ga", "Ga", "Ga", "Sb", "Sb", "Sb", "Sb", "Sb", "Sb", "Sb", "Sb", "Sb", "Sb", "Sb", "Sb", "Sb", "Sb", "Sb", "Sb", "Sb", "Sb", "Sb", "Sb", "Sb", "Sb", "Sb", "Sb", "Sb", "Sb", "Sb", "Sb", "Sb", "Sb", "Sb", "Sb", "Sb", "Sb", "Sb", "Sb", "Sb", "Sb", "Sb", "Sb", "Sb", "Sb", "Sb", "Sb", "Sb", "Sb", "Sb", "Sb", "Sb", "Sb", "Sb", "Sb", "Sb"], "cartesian_positions_angstrom": [[6.337, 10.6, -15.224], [1.992, 10.627, -15.331], [1.976, 6.42, -15.377], [6.32, 6.432, -15.366], [4.316, 8.462, -15.2], [-0.026, 8.46, -15.218], [1.982, 2.495, -14.416], [6.343, 2.492, -14.427], [-0.022, 0.19, -14.662], [4.335, 0.204, -14.656], [-0.008, 4.574, -14.23], [4.351, 4.566, -14.223], [6.594, 7.671, -12.169], [2.233, 7.676, -12.176], [6.52, 1.57, -11.71], [2.158, 1.57, -11.703], [8.701, 0.069, -11.938], [4.341, 0.074, -11.938], [4.417, 6.147, -11.93], [0.058, 6.144, -11.933], [8.717, 10.682, -9.886], [4.361, 10.684, -9.887], [6.543, 9.123, -9.931], [2.187, 9.127, -9.935], [4.368, 4.68, -9.723], [8.727, 4.68, -9.723], [6.549, 3.195, -9.632], [2.189, 3.197, -9.627], [4.367, 12.242, -7.684], [0.008, 12.243, -7.684], [6.537, 7.725, -7.637], [2.18, 7.726, -7.64], [8.718, 6.214, -7.58], [4.359, 6.213, -7.58], [6.546, 1.481, -7.605], [2.188, 1.479, -7.603], [8.716, 10.772, -5.448], [6.537, 9.228, -5.448], [8.716, 4.62, -5.448], [6.537, 3.076, -5.448], [4.358, 10.772, -5.448], [2.179, 9.228, -5.448], [4.358, 4.62, -5.448], [2.179, 3.076, -5.448], [8.716, 0.0, -3.269], [6.537, 7.684, -3.269], [8.716, 6.152, -3.269], [6.537, 1.532, -3.269], [4.358, 0.0, -3.269], [2.179, 7.684, -3.269], [4.358, 6.152, -3.269], [2.179, 1.532, -3.269], [8.716, 10.772, -1.09], [6.537, 9.228, -1.09], [8.716, 4.62, -1.09], [6.537, 3.076, -1.09], [4.358, 10.772, -1.09], [2.179, 9.228, -1.09], [4.358, 4.62, -1.09], [2.179, 3.076, -1.09], [8.716, 0.0, 1.09], [6.537, 7.684, 1.09], [8.716, 6.152, 1.09], [6.537, 1.532, 1.09], [4.358, 0.0, 1.09], [2.179, 7.684, 1.09], [4.358, 6.152, 1.09], [2.179, 1.532, 1.09], [8.716, 10.772, 3.269], [6.537, 9.228, 3.269], [8.716, 4.62, 3.269], [6.537, 3.076, 3.269], [4.358, 10.772, 3.269], [2.179, 9.228, 3.269], [4.358, 4.62, 3.269], [2.179, 3.076, 3.269], [8.716, 0.0, 5.448], [6.537, 7.684, 5.448], [8.716, 6.152, 5.448], [6.537, 1.532, 5.448], [4.358, 0.0, 5.448], [2.179, 7.684, 5.448], [4.358, 6.152, 5.448], [2.179, 1.532, 5.448], [4.336, 10.759, 7.615], [8.7, 10.759, 7.606], [6.514, 3.101, 7.613], [2.161, 3.1, 7.614], [8.698, 4.641, 7.651], [4.337, 4.642, 7.644], [2.16, 9.207, 7.648], [6.516, 9.215, 7.636], [8.683, 0.079, 9.698], [4.316, 12.32, 9.759], [6.487, 1.559, 9.787], [2.156, 1.572, 9.799], [2.153, 7.675, 9.856], [8.682, 6.145, 9.865], [6.5, 7.676, 9.824], [4.33, 6.132, 9.866], [8.65, 10.777, 11.802], [4.307, 10.762, 11.94], [6.508, 3.052, 12.003], [2.133, 3.079, 12.013], [2.108, 9.252, 12.028], [6.485, 9.219, 12.004], [-0.05, 4.621, 12.063], [4.333, 4.605, 12.067], [4.312, 0.423, 13.665], [4.327, 6.261, 14.177], [8.575, 6.233, 14.206], [6.516, 1.697, 14.32], [-0.03, 12.1, 14.302], [2.116, 1.715, 14.325], [2.085, 7.707, 14.21], [6.465, 7.852, 14.277], [4.327, 5.604, 16.855], [8.681, 5.598, 16.886], [4.382, 9.733, 17.311], [8.705, 9.709, 17.57], [4.344, 1.54, 17.77], [8.707, 1.554, 17.738], [6.723, 7.654, 17.462], [2.365, 7.702, 17.239], [2.351, 3.591, 17.406], [6.698, 3.578, 17.404], [2.385, 11.79, 17.482], [6.739, 11.804, 17.479], [0.209, 9.725, 20.51], [4.572, 9.724, 20.349], [0.236, 1.554, 20.647], [4.586, 1.557, 20.67], [0.221, 5.644, 20.56], [4.588, 5.645, 20.558], [2.231, 7.689, 20.415], [6.59, 7.682, 20.456], [2.221, 11.794, 20.375], [6.568, 11.8, 20.363], [2.234, 3.633, 20.33], [6.593, 3.63, 20.327], [2.487, 11.815, 23.705], [6.851, 11.822, 23.702], [2.483, 3.61, 23.661], [6.838, 3.607, 23.656], [2.496, 7.753, 23.437], [6.852, 7.748, 23.599], [4.48, 9.786, 23.464], [8.828, 9.764, 23.639], [4.471, 1.563, 23.959], [8.832, 1.569, 23.938], [4.476, 5.672, 23.45], [8.829, 5.674, 23.459], [4.73, 1.587, 26.963], [9.092, 1.592, 26.967], [4.723, 5.657, 26.7], [9.077, 5.655, 26.707], [4.71, 9.807, 26.707], [9.069, 9.803, 26.808], [6.705, 11.868, 26.617], [2.342, 11.87, 26.627], [6.714, 3.64, 26.55], [2.355, 3.64, 26.552], [6.722, 7.756, 26.76], [2.361, 7.751, 26.78]]}}], "run_times": ["structure search with the learned potential PET-MAD, 2 runs (118 to 164 atoms): 722 to 980 s each on 16 vCPUs (AMD EPYC).", "r²SCAN relaxation in our DFT code (118 atoms): 674 s on 16 vCPUs (AMD EPYC).", "r²SCAN single point in our DFT code (118 atoms): 534 s on 16 vCPUs (AMD EPYC).", "r²SCAN relaxation in our DFT code (164 atoms): 212 s on 60 vCPUs (Intel Xeon).", "r²SCAN single point in our DFT code (164 atoms): 226 s on 60 vCPUs (AMD EPYC)."]}